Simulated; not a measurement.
{"formula": "Ba3Nb6Si4O26", "space_group": "P-62m", "property": "electronic permittivity and Born charges", "method": {"name": "HSE06 perturbation theory, with the ions held, on the structure from r²SCAN", "program": "dft", "known_error": "In our tests of HSE06 on 19 crystals without moments, the electronic permittivity was typically 2% from the measured one, and at worst 35% too low."}, "notes": ["The indices and the reflectance, at normal incidence, hold well below the gap and above the vibrations, and the polarisability is by Clausius and Mossotti's relation. A single permittivity is a mean over directions, and the single index and the reflectance follow from the mean electronic permittivity. The principal indices are listed lowest first, and the birefringence is their spread.", "Tensors have x along a and y in the plane of a and b, and a Born tensor is that of the atom at its site's listed position, with a row for each direction of the field. An element's sites are numbered in the structure's order.", "The remaining notes are on the crystal's structure and ground state.", "The gap in r²SCAN is typically 20 to 30% too narrow, by our tests."], "caution": "Some of these results are doubtful; see the notes after them.", "values": {"electronic_permittivity": 3.95, "refractive_index": 1.99, "principal_refractive_indices": [1.928, 1.928, 2.102], "birefringence": 0.174, "reflectance_below_the_gap": 0.109, "electronic_polarisability_Å3_per_formula_unit": 64.8, "electronic_permittivity_tensor": [[3.72, 0, 0], [0, 3.72, 0], [0, 0, 4.42]], "born_charges_e": [{"site": "Ba", "mean": 2.73, "tensor": [[3.4, 0, 0], [0, 2.33, 0], [0, 0, 2.45]]}, {"site": "Nb", "mean": 7.69, "tensor": [[7.31, 0, 0.72], [0, 6.09, 0], [-1.03, 0, 9.66]]}, {"site": "Si", "mean": 4.04, "tensor": [[4.31, 0.49, 0], [-0.49, 4.31, 0], [0, 0, 3.5]]}, {"site": "O1", "mean": -2.06, "tensor": [[-1.35, -0.14, 0], [0.14, -1.35, 0], [0, 0, -3.48]]}, {"site": "O2", "mean": -3.25, "tensor": [[-1.29, 0, 0], [0, -1.42, 0], [0, 0, -7.04]]}, {"site": "O3", "mean": -3.32, "tensor": [[-1.19, 0, 0], [0, -0.91, 0], [0, 0, -7.86]]}, {"site": "O4", "mean": -2.67, "tensor": [[-1.46, 0, 0.22], [0, -5.12, 0], [0.12, 0, -1.42]]}, {"site": "O5", "mean": -2.55, "tensor": [[-4.12, 0.55, -0.07], [1.05, -1.94, -0.09], [-0.19, 0.02, -1.59]]}]}, "structure": {"cell": {"a": 9.05, "c": 7.713}, "sites": [["Ba", "3f", 0.3978, 0, 0], ["Nb", "6i", 0.7619, 0, 0.2565], ["Si", "4h", "1/3", "2/3", 0.2924], ["O", "2d", "1/3", "2/3", 0.5], ["O", "3f", 0.7746, 0, 0], ["O", "3g", 0.7156, 0, 0.5], ["O", "6i", 0.1772, 0, 0.2703], ["O", "12l", 0.1837, 0.696, 0.2138]], "relaxed_in": "r²SCAN", "starting_structure": "a measured one from the Crystallography Open Database"}, "ground_state": {"method": "r²SCAN", "program": "dft", "energy_above_hull_meV_per_atom": 0, "magnetic_order": "none"}, "notes_on_the_results": {"notes": ["The structure's stability wasn't tested in HSE06. In r²SCAN a vibration at Γ is imaginary, at 160i cm⁻¹."]}, "run_times": {"this_property": ["HSE06 single point (39 atoms, 12 k-points): 39 s on 16 vCPUs (AMD EPYC).", "HSE06 DFPT permittivity and Born charges with their ground state (39 atoms, 12 k-points, further k-points of its own for the field's response): 99 s on 32 vCPUs (AMD EPYC).", "Together these used 63 vCPU-minutes."]}}